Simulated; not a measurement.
{"formula": "Pd5Pt2In2", "space_group": "C2/m", "property": "optical response and colour of a metal", "method": {"name": "r²SCAN", "program": "dft", "known_error": "In our tests on 21 metals, its reflectance near 633 nm missed the measured one by 4 percentage points in the median, but by 19 to 28 in copper, TiN and AuAl₂, and in an earlier test by 38 in VN."}, "notes": ["The spectrum is that of independent particles, without local fields or spin–orbit coupling. The free electrons' damping isn't calculated, but taken as 0.1 eV. The transitions between bands are smeared by 0.1 eV, and their lifetimes, which would smooth peaks and dips, are left out.", "A reflectance is a flat surface's at normal incidence, and the colour is that of its mirror reflection in daylight. They and ε are means over polarisations. The film is free-standing and has that mean ε, and the sunlight is AM1.5G. The sphere is far smaller than the wavelength, and a value for a range is a mean over photon energy.", "The lowest plasmon is taken as the first energy at which ε₁ rises through zero with an ε₂ under 2, or under 5 if that zero is sharp."], "values": {"unscreened_plasma_energy_of_free_electrons_eV": 5.43, "least_unscreened_plasma_energy_over_polarisations_eV": 4.67, "polarisation_of_plasmon_and_onset": "in the direction in which the crystal conducts best", "lowest_plasmon_eV": null, "interband_onset_eV": null, "reflectance_percent": {"450 nm": 55, "550 nm": 59, "633 nm": 63, "650 nm": 63}, "permittivity_at_633_nm": {"ε1": -8.5, "ε2": 17}, "interband_ε2": {"0.5 eV": 73, "0.75 eV": 39, "1 eV": 33, "1.25 eV": 27, "1.5 eV": 23, "2 eV": 16, "3 eV": 9.8, "5 eV": 5.8}, "plasmonic_quality_−ε1/ε2_at_633_nm": 0.51, "colour_CIELAB": {"L*": 81, "a*": 1, "b*": 4, "C*": 4}, "sunlight_absorbed_by_an_opaque_piece_percent": 33, "daylight_through_a_10_nm_film_percent": 27, "width_of_hyperbolic_range_eV": 0.0, "absorption_of_a_small_sphere_in_water_um2_per_um3": {"400 to 700 nm": 20, "700 to 1350 nm": 4.6}, "mean_interband_ε2_from_800_to_2500_nm": 35}, "structure": {"cell": {"a": 11.424, "b": 4.08, "c": 6.473, "beta": 107.29}, "sites": [["Pd", "2a", 0, 0, 0], ["Pd", "4i", 0.114, 0, 0.6629], ["Pd", "4i", 0.4407, 0, 0.6599], ["Pt", "4i", 0.3384, 0, 0.0057], ["In", "4i", 0.2178, 0, 0.311]], "relaxed_in": "r²SCAN", "starting_structure": "a calculated one from the Alexandria database"}, "ground_state": {"method": "r²SCAN", "program": "dft", "energy_above_hull_meV_per_atom": 74, "magnetic_order": "none"}, "notes_on_the_results": {"notes": ["The free electrons' plasma energy is 5.43 eV (5.8 along a, 5.7 along b and 4.7 perpendicular to the ab plane). The plasmon is given for light polarised in the direction in which the crystal conducts best. That polarisation's ε₁ first rises through zero at 6.47 eV, but with an ε₂ of 4.0 that is too damped to count as a plasmon. With such a loss a zero counts only if its width is under a fifth of its energy, and this one's width is 5.51 eV. That polarisation has no plasmon up to 24 eV.", "For light polarised in the direction in which the crystal conducts best, the ε₂ of the transitions between bands is already over 1 at 0.3 eV, the lowest energy that is looked at, so no onset is given.", "At 633 nm, depending on the polarisation, the reflectance runs from 59 to 65%, a contrast of 6 points.", "The absorption of a small sphere of it in water has no strong, clear peak between 0.5 and 5 eV, but rises to 67 μm² per μm³ by 5 eV. The sphere's plasmon needs ε₁ near −3.5 and a small ε₂.", "From 6.28 eV to 8 eV, the highest that is looked at, ε₁ is negative for one polarisation and positive for another, and that is the widest of several such stretches. But to count as hyperbolic it has to be larger in size than ε₂ in both, and no such range is 0.05 eV wide. Within that stretch it comes nearest at 7.48 eV, where ε is −0.32 + 4.2i nearly perpendicular to the ab plane and 0.20 + 3.9i at 5° from a."]}, "run_times": {"this_property": ["r²SCAN single point with independent-particle optics (9 atoms, 525 k-points, 157 bands, k·p interpolation between the k-points): 1.8 min on 16 vCPUs (Intel Xeon)."]}}